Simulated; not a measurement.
{"formula": "ZrNCl", "space_group": "Pmmn", "property": "Bader charges", "method": {"name": "r²SCAN+rVV10, with Bader's analysis of the density", "program": "our DFT code", "known_error": "In our tests on over 100 crystals, our DFT code's and VASP's mean charges of an element differed by 0.01 e in the median, and by about 0.3 e at most, in perchlorates, where our DFT code's match a calculation with all the electrons."}, "notes": ["A Bader charge is not an oxidation state: in a salt it's usually smaller, and in an alloy it also counts how the atoms share the space.", "Our own script averages the atoms' charges, and gives any maximum of the density on a bond between two like atoms of a non-metal or metalloid to those atoms.", "The remaining notes are on the crystal's structure and ground state.", "The gap in r²SCAN+rVV10 is typically 20 to 30% too narrow, by our tests."], "structure": {"origin_choice": 2, "cell": {"a": 3.536, "b": 4.118, "c": 8.095}, "sites": [["Zr", "2a", 0.25, 0.25, 0.1108], ["N", "2b", 0.25, 0.75, 0.0387], ["Cl", "2b", 0.25, 0.75, 0.6518]], "relaxed_in": "r²SCAN+rVV10", "starting_structure": "a calculated one from the Materials Cloud three-dimensional crystals database, as copied in the data set Massive Atomic Diversity"}, "values": {"mean_charges_e": {"Zr": 2.4, "N": -1.7, "Cl": -0.7}, "mean_basin_volumes_Å3": {"Zr": 11.4, "N": 15.4, "Cl": 32.1}}, "ground_state": {"method": "r²SCAN+rVV10", "program": "our DFT code", "energy_above_hull_meV_per_atom": 59, "magnetic_order": "none"}, "notes_on_the_results": {"notes": ["The remaining notes are on the crystal's structure and ground state.", "The crystal lies 59 meV per atom above another structure of this formula, a measured one (COD 1521250) in space group R-3m."]}, "run_times": {"this_property": ["Our DFT code, r²SCAN+rVV10 single point with Bader charges (6 atoms, 336 k-points): 12 s on 4 vCPUs (AMD EPYC)."]}}